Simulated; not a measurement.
{"formula": "Sr2Pt5Zn5", "space_group": "Pmmm", "property": "Bader charges", "method": {"name": "r²SCAN, with Bader's analysis of the density", "program": "our DFT code", "known_error": "In our tests on over 100 crystals, our DFT code's and VASP's mean charges of an element differed by 0.01 e in the median, and by about 0.3 e at most, in perchlorates, where our DFT code's match a calculation with all the electrons."}, "notes": ["Sites are numbered by element in the order of the structure's list, and are given only where an element's atoms differ by 0.05 e or more.", "A Bader charge is not an oxidation state: in a salt it's usually smaller, and in an alloy it also counts how the atoms share the space.", "Our own script averages the atoms' charges, and gives any maximum of the density on a bond between two like atoms of a non-metal or metalloid to those atoms.", "Electrons between the atoms, as in an electride, count as an atom's unless the density has a maximum there.", "The values leave out spin–orbit coupling."], "structure": {"cell": {"a": 4.16, "b": 5.455, "c": 9.687}, "sites": [["Sr", "1a", 0, 0, 0], ["Sr", "1g", 0, 0.5, 0.5], ["Pt", "1d", 0.5, 0, 0.5], ["Pt", "2q", 0, 0, 0.3168], ["Pt", "2r", 0, 0.5, 0.1673], ["Zn", "1f", 0.5, 0.5, 0], ["Zn", "4v", 0.5, 0.2493, 0.2528]], "relaxed_in": "r²SCAN", "starting_structure": "a calculated one from the Alexandria database"}, "values": {"mean_charges_e": {"Sr": 1.41, "Pt": -0.88, "Zn": 0.32}, "charges_of_unlike_sites_e": {"Sr1": 1.38, "Sr2": 1.43, "Pt1": -0.74, "Pt2": -0.81, "Pt3": -1.02, "Zn1": 0.24, "Zn2": 0.34}, "mean_basin_volumes_Å3": {"Sr": 18.0, "Pt": 22.2, "Zn": 14.5}}, "ground_state": {"method": "r²SCAN", "program": "our DFT code", "energy_above_hull_meV_per_atom": 67, "magnetic_order": "none"}, "run_times": {"this_property": ["Our DFT code, r²SCAN single point with Bader charges (12 atoms, 392 k-points): 97 s on 4 vCPUs (Intel Xeon)."]}}